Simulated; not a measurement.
{"formula": "ZnSnP2", "space_group": "I-42d", "property": "vacancy", "of": {"defect": "P vacancy", "charge": 0}, "method": {"name": "r²SCAN supercell, relaxed in a fixed cell", "program": "dft", "known_error": "In 25 pure metals the vacancy's energy was 0.3 eV from the measured one on average and up to 1.1 eV off, and five vacancies other than O's in compounds with a gap were 0.2 to 1.1 eV too low; no alloy or metallic compound was checked, and of magnetic compounds only two oxides, whose O vacancies were 0.3 and 0.9 eV too high."}, "notes": ["It is in a supercell of 64 atoms that repeats every 11.3 Å.", "In the compound the chemical potential of P is at most its element's, and wherever it is lower, the vacancy costs less by as much.", "Only the neutral defect was calculated, though in a crystal with a gap a charged one may cost less.", "The values leave out spin–orbit coupling.", "The remaining notes are on the crystal's structure and ground state.", "The gap in r²SCAN is typically 20 to 30% too narrow, by our tests."], "values": {"formation_energy_with_its_atom_put_in_its_element_eV": 1.92, "the_same_with_no_atom_moved_eV": 2.67, "element_as": "black P (space group Cmce; measured enthalpies start from red P or else from white P, which lies higher)", "change_of_net_moment_muB": 1.0}, "structure": {"cell": {"a": 5.651, "c": 11.324}, "sites": [["Zn", "4a", 0, 0, 0], ["Sn", "4b", 0, 0, 0.5], ["P", "8d", 0.2283, 0.25, 0.125]], "relaxed_in": "r²SCAN", "starting_structure": "a calculated one from the Materials Project"}, "ground_state": {"method": "r²SCAN", "program": "dft", "energy_above_hull_meV_per_atom": 0, "magnetic_order": "none"}, "notes_on_the_results": {"notes": ["Relaxing moves the nearest atoms: 2 Zn by 0.41 Å outwards on average; 2 Sn by 0.34 Å inwards on average. The only distance that shortens by 0.4 Å or more, to under 3.6 Å, is Sn–Sn, from 4.00 to 3.45 Å.", "The crystal's gap in r²SCAN is 1.25 eV, and the vacancy leaves 1.0 electrons in it, about 0.3 eV above the valence band, and 1.0 empty states in it, about 0.7 eV above the valence band.", "A learned potential (PET-OMat) gave DFT its first guess, and found no other low minimum by pushing the atoms around this vacancy. From the undistorted crystal, DFT reached the same energy."]}, "run_times": {"this_property": ["The learned potential PET-OMat, relaxations of a supercell with a vacancy (63 atoms, 1 defect position): 27 s on 16 vCPUs (AMD EPYC).", "r²SCAN relaxation in a fixed cell, 5 runs (9 k-points): from 4.0 min (64 atoms, 4 steps) to 10 min (63 atoms, spin-polarised, 4 steps) on 16 vCPUs, summing to 33 min.", "r²SCAN single point, 6 runs (63 atoms, spin-polarised): from 2.2 min (9 k-points) to 5.0 min (16 k-points) on 16 vCPUs, summing to 18 min.", "r²SCAN single point, 2 runs (8 atoms): 8 s (72 k-points) and 11 s (128 k-points) on 4 vCPUs (Intel Xeon).", "Together these used 14 vCPU-hours.", "Its runs, timed or not, include those on the perfect crystal, but not any shared ones behind its element's energy."]}}